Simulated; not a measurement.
{"formula": "MgRhGe2", "space_group": "Cmcm", "property": "relaxed structure and formation energy", "method": {"name": "r²SCAN", "program": "dft", "known_error": "On alloys and other crystals with few anions or none in our tests, it missed measured formation enthalpies by 0.05 eV per atom and volumes by 1.5% on average. Its competing phases and elements may have used any of our builds. Put on one zero, their energies agreed within 0.13 meV per atom in nine of ten, but about one magnetic run in fifty ended in another state."}, "notes": ["A learned potential took the relaxation's first steps, and DFT finished it. No distortion of lower symmetry was looked for, except any that an order of spins or orbitals brings, so the crystal may be unstable against one.", "The hull is built from a list of measured and predicted phases of these elements, in the same method. Most of those were relaxed by a learned potential and then loosely by DFT, which in a few left the potential's cell as it was.", "In our tests the cohesive energies of 22 transition metals missed by 0.4 eV per atom on average, and a compound carries its elements' errors in proportion.", "The states at the Fermi level are averaged over about 0.1 eV.", "The formation energy is relative to hcp Mg, fcc Rh and diamond Ge.", "Our list of phases has no other structure of this formula, so none was compared."], "values": {"formation_energy_eV_per_atom": -0.411, "energy_above_hull_meV_per_atom": 43, "cohesive_energy_eV_per_atom": 4.14, "band_gap_eV": 0.0, "states_at_fermi_level_per_eV_per_atom": 0.33, "unenhanced_sommerfeld_coefficient_mJ_per_K2_per_mol_of_atoms": 0.78, "density_g_per_cm3": 6.84, "volume_Å3_per_atom": 16.54, "magnetic_order": "none", "dimensions_of_bonding": 3, "is_polar": false, "nearest_neighbours_Å": {"Rh–Ge": 2.55, "Mg–Rh": 2.62}, "neighbours": {"Mg": "3 Rh (1 at 2.62 and 2 at 2.75 Å) and 10 Ge (4 at 2.98, 2 at 3.09 and 4 at 3.15 Å)", "Rh": "6 Ge (4 at 2.55 and 2 at 2.58 Å) and 3 Mg (1 at 2.62 and 2 at 2.75 Å)", "Ge": "3 Rh (2 at 2.55 and 1 at 2.58 Å), 4 Ge (1 at 2.69, 2 at 2.82 and 1 at 3.16 Å) and 5 Mg (2 at 2.98, 1 at 3.09 and 2 at 3.15 Å)"}, "shortest_distances_of_other_pairs_Å": {"Mg–Mg": 3.79, "Rh–Rh": 3.79}, "lowest_mixture_of_other_formulas": [{"formula": "MgRhGe", "space_group": "Pnma", "share_of_atoms": 0.75, "formation_energy_eV_per_atom": -0.605, "structure_is_from": "Alexandria"}, {"formula": "Ge", "share_of_atoms": 0.25}], "energy_above_that_mixture_meV_per_atom": 43}, "structure": {"cell": {"a": 3.789, "b": 9.224, "c": 7.572}, "sites": [["Mg", "4c", 0, 0.0702, 0.25], ["Rh", "4c", 0, 0.7861, 0.25], ["Ge", "8f", 0, 0.3582, 0.0415]], "relaxed_in": "r²SCAN", "before_relaxation": {"source": "a calculated one from the Alexandria database", "space_group": "Cmcm", "cell": {"a": 3.841, "b": 9.319, "c": 7.636}, "sites": [["Mg", "4c", 0, 0.0695, 0.25], ["Rh", "4c", 0, 0.785, 0.25], ["Ge", "8f", 0, 0.3581, 0.0428]]}}, "notes_on_the_results": {"notes": ["The relaxed crystal is itself among the listed phases, one from Alexandria.", "No moments survive from a start with parallel spins."]}, "run_times": {"relaxation_and_ground_state": ["The learned potential PET-MAD, first guess at the structure, which DFT may not use (8 atoms): 10 s on 4 vCPUs (AMD EPYC).", "r²SCAN single point, 4 runs (8 atoms): from 8 s (240 k-points, light settings) to 18 s (800 k-points) on 4 vCPUs (AMD EPYC), summing to 54 s.", "r²SCAN relaxation (8 atoms, 288 k-points, 8 steps): 12 s on 16 vCPUs (AMD EPYC).", "r²SCAN single point with band energies (8 atoms, 432 k-points, bands at 292 k-points): 11 s on 16 vCPUs (AMD EPYC).", "Together these used 10 vCPU-minutes."]}}